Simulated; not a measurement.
{"formula": "Be5Te3Se2", "space_group": "I-4m2", "property": "point defect", "of": {"defect": "interstitial Te"}, "method": {"name": "HSE06 supercell at one k-point, with the atoms held where r²SCAN left them after a search in PBEsol, and corrected for its size", "program": "VASP 6.6.1, with our DFT code for the band gap and the permittivities, and pydefect 0.10.1 for the correction"}, "notes": ["Charges from +2 to −2 were calculated, in a supercell of 90 atoms whose images lie 11.6 Å apart. There, at one mean-value k-point, away from Γ, VASP relaxed 51 defect structures with PBEsol, and then, with r²SCAN, the best at each charge that the defect held. A relaxation stops, often at its first step in the second functional, once it is predicted to gain under 4 meV more in the first or 8 meV in the second, and that gain is counted. One that runs out of steps may have up to 50 meV left. The size correction (after Kumagai and Oba) uses a static permittivity of 8.0 to 8.2 by axis.", "Only its likeliest places were calculated, so a lower one may have been missed. Only the nearest neighbours are listed, so longer bonds may be left out.", "The remaining notes are on the crystal's structure and ground state.", "The gap in r²SCAN is typically 20 to 30% too narrow, by our tests.", "With spin–orbit coupling a gap in r²SCAN is usually too narrow, so it needn't be nearer the real one than the gap without."], "caution": "Some of these results are doubtful; see the notes after them.", "structure": {"cell": {"a": 3.871, "c": 27.197}, "sites": [["Be", "2a", 0, 0, 0], ["Be", "4e", 0, 0, 0.1968], ["Be", "4e", 0, 0, 0.4098], ["Te", "2c", 0, 0.5, 0.25], ["Te", "4f", 0, 0.5, 0.6437], ["Se", "4f", 0, 0.5, 0.0451]], "relaxed_in": "r²SCAN", "starting_structure": "a calculated one, made by putting other elements into a structure from the Materials Project or the Crystallography Open Database and relaxing it with the learned potential PET-OMat"}, "values": {"host_band_gap_eV": 2.66, "stable_charges": [0, -2], "transition_levels": [{"charges": "0/-2", "above_valence_band_eV": 2.31, "below_conduction_band_eV": 0.34}]}, "ground_state": {"method": "r²SCAN", "program": "our DFT code", "energy_above_hull_meV_per_atom": 34, "magnetic_order": "none"}, "notes_on_the_results": {"notes": ["VASP then ran HSE06 on eight of the defect's structures and on the perfect cell, with the atoms held. Those are the states that were stable in r²SCAN or might become so, and the hybrid hasn't tested any other charge. The valence-band top is the perfect cell's highest level, moved by r²SCAN's step from its k-point to the true top, and the gap of 2.7 eV is HSE06's by our DFT code. These values leave out spin–orbit coupling, which narrows the ground state's gap by 0.27 eV.", "As the Fermi level rises through the gap, the defect's charge goes from 0 to −2. (0/−2) lies 2.31 eV above the valence-band top and 0.34 eV below the conduction-band bottom. It takes more than one electron at once (negative U), and there the charge −1 lies 0.42 eV higher. No positive state was found to be stable in the gap (though the crossing (+1/0) lies only 0.11 eV inside the valence band).", "Counting from the valence-band top, the study from r²SCAN's energies, in the same gap, has (0/−2) at 2.32 eV.", "At a charge of −2, it has 4 Be at 2.41 to 2.49 Å, and one Se atom has moved 3.6 Å away from it. At a charge of 0, it has 4 Be at 2.43 Å, and one Se atom has moved 4.4 Å away from it.", "Where this defect's charge is −2, an atom has left its site, or a carrier lies some way off, so the defect has no clear centre. The size correction's point charge is then put at whichever of several places, among the defect's parts, makes the correction largest. One point charge describes so extended a defect only roughly, so that energy and its levels are less sure.", "At charges of +2, 0 and −2, 15 of the structures began with this Te exchanged with a nearby Se. Low-lying results were relaxed at neighbouring charges too. The promising ones were relaxed with r²SCAN too, and were to count only where they lay over 0.05 eV below the best other structure. In VASP's runs with r²SCAN, those led to a lower structure than the rest of the search did, by 0.10 eV at +2, 0.32 eV at +1, 0.68 eV at 0, 0.57 eV at −1 and 1.30 eV at −2. At +2 and +1 the hybrid was run both on the best of those structures and on the best other one, and took the lower by its own energies. At +2 that is the other one, from the rest of the search, which isn't r²SCAN's choice. At +1, 0, −1 and −2 this Te has taken the place of one Se, and lies 0.04 to 0.23 Å from that site. So the defect is there really Te on Se's site, with an interstitial Se 2.93 to 4.47 Å away. At 0 that Se has 2 Be at 2.12 to 2.21 Å and 1 Se at 2.27 Å. At +1 that Se is bonded to one of the host's Se, at 2.27 Å. No barrier between the forms was calculated, so a higher one may persist, with other levels. The distortions that might trap a carrier at −2 were sought only on the Te and the atoms nearest it, which needn't include the displaced Se. Once this Te has the site of one Se, and that atom lies about 4.5 Å away or more, the two are taken as separate defects, and aren't counted here. Those may together cost less.", "HSE06 often makes so wide a gap too narrow, by a few tenths of an eV or, in the widest, by over 2 eV, so levels may lie further from one edge or both than is given, and one just inside the true gap may be missed."], "on_the_method": {"known_error": "This sort of defect wasn't checked systematically, but donors' levels deeper than 0.1 eV were 0.3 eV from measured ones on average, and anion vacancies' 0.5 eV."}}, "run_times": {"this_property": ["Our DFT code, r²SCAN single point (10 atoms, 49 k-points): 9 s on 4 vCPUs (AMD EPYC).", "Our DFT code, HSE06 single point with band energies (10 atoms, 49 k-points, bands at 3 k-points): 67 s on 16 vCPUs (AMD EPYC).", "Our DFT code, r²SCAN single point with band energies (10 atoms, 144 k-points, bands at 4 k-points): 11 s on 4 vCPUs (AMD EPYC).", "Our DFT code, r²SCAN DFPT Γ-point phonons, permittivity and Born charges with their ground state (10 atoms, 81 k-points, further k-points of its own for the field's response): 34 s on 16 vCPUs (AMD EPYC).", "pydefect, finite-size charge corrections, 64 runs: 2 to 8 s each on 4 vCPUs, summing to 3.5 min.", "Its runs, timed or not, include those on the perfect crystal, and the semilocal search for the defect's structures."]}}